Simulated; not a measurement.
{"formula": "AgCoF4", "space_group": "Cmmm", "property": "Bader charges", "method": {"name": "r²SCAN+U (U = 2.3 eV on Co), with Bader's analysis of the density", "program": "our DFT code", "known_error": "In our tests on over 100 crystals, our DFT code's and VASP's mean charges of an element differed by 0.01 e in the median, and by about 0.3 e at most, in perchlorates, where our DFT code's match a calculation with all the electrons."}, "notes": ["A Bader charge is not an oxidation state: in a salt it's usually smaller, and in an alloy it also counts how the atoms share the space.", "Our own script averages the atoms' charges, and gives any maximum of the density on a bond between two like atoms of a non-metal or metalloid to those atoms.", "The remaining notes are on the crystal's structure and ground state.", "In our tests on five chlorides and bromides, the gap in r²SCAN with a U was up to 1.5 eV too narrow. We have tested no fluoride, whose gap may be several eV too narrow.", "r²SCAN+U can choose the wrong magnetic order, or give one to a crystal that really has none."], "values": {"mean_charges_e": {"Ag": 0.89, "Co": 1.94, "F": -0.71}, "mean_basin_volumes_Å3": {"Ag": 18.1, "Co": 7.7, "F": 14.3}}, "structure": {"cell": {"a": 7.32, "b": 7.334, "c": 3.09}, "sites": [["Ag", "2a", 0, 0, 0], ["Co", "2c", 0.5, 0, 0.5], ["F", "4h", 0.2501, 0, 0.5], ["F", "4i", 0, 0.3268, 0]], "relaxed_in": "r²SCAN+U (U = 2.3 eV on Co)", "starting_structure": "a calculated one, made by putting other elements into a structure from the Materials Project or the Crystallography Open Database and relaxing it with the learned potential PET-OMat"}, "ground_state": {"method": "r²SCAN+U", "program": "our DFT code", "energy_above_hull_meV_per_atom": 27, "magnetic_order": "antiferromagnetic"}, "notes_on_the_results": {"notes": ["The remaining notes are on the crystal's structure and ground state.", "The crystal lies 27 meV per atom above another structure of this formula, one built by analogy with a form of AgPdF₄, in space group P2_1/c."]}, "run_times": {"this_property": ["Our DFT code, r²SCAN+U single point with Bader charges (12 atoms, 224 k-points, spin-polarised): 43 s on 4 vCPUs (AMD EPYC)."]}}